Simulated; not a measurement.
{"formula": "Fe3Pd3Pt2", "space_group": "Cmmm", "property": "relaxed structure and formation energy", "method": {"name": "r²SCAN", "program": "dft", "known_error": "On magnetic metals in our tests, it missed measured formation enthalpies by 0.08 eV per atom and volumes by 2% on average. Its competing phases and elements may have used any of our builds. Put on one zero, their energies agreed within 0.13 meV per atom in nine of ten, but about one magnetic run in fifty ended in another state."}, "notes": ["A learned potential took the relaxation's first steps, and DFT finished it. No distortion of lower symmetry was looked for, except any that an order of spins or orbitals brings, so the crystal may be unstable against one.", "The values with spin–orbit coupling rest on a further run, with no atom moved and the spins started along c. All the others leave it out.", "The hull is built from a list of measured and predicted phases of these elements, in the same method. Most of those were relaxed by a learned potential and then loosely by DFT, which in a few left the potential's cell as it was.", "In our tests the cohesive energies of 22 transition metals missed by 0.4 eV per atom on average, and a compound carries its elements' errors in proportion.", "The states at the Fermi level are averaged over about 0.1 eV.", "A label such as Fe1 counts that element's sites, in the structure's order.", "The formation energy is relative to ferromagnetic bcc Fe, fcc Pd (ferromagnetic in r²SCAN, unlike the real metal; the moments lower that metal by about 10 meV per Pd atom) and fcc Pt.", "Our list of phases has no other structure of this formula, so none was compared.", "r²SCAN puts the magnetic metals Cr, Fe and Co too low in energy beside many of their compounds, so one that has been made can seem unstable, most of all where that element is among its competing phases. In our tests, the formation energies of CoSb, Co₂P, Zr₂Co, HfCo₂, FeGe, FeSi and Cr₃Si lay about 0.1 to 0.2 eV per atom above measured ones, but those of Pt's alloys with Cr or Fe (CrPt₃, FePt, FePt₃ and Fe₃Pt) lay about as far below.", "r²SCAN can give a metal moments that are too large, or that the real one lacks, and can choose the wrong order."], "structure": {"cell": {"a": 7.557, "b": 7.881, "c": 3.808}, "sites": [["Fe", "2a", 0, 0, 0], ["Fe", "4j", 0, 0.2534, 0.5], ["Pd", "2b", 0.5, 0, 0], ["Pd", "4h", 0.2373, 0, 0.5], ["Pt", "4e", 0.25, 0.25, 0]], "relaxed_in": "r²SCAN", "before_relaxation": {"source": "a calculated one from the Open Quantum Materials Database", "space_group": "Cmmm", "cell": {"a": 7.532, "b": 7.896, "c": 3.864}, "sites": [["Fe", "2a", 0, 0, 0], ["Fe", "4j", 0, 0.2523, 0.5], ["Pd", "2b", 0.5, 0, 0], ["Pd", "4h", 0.2368, 0, 0.5], ["Pt", "4e", 0.25, 0.25, 0]]}}, "values": {"formation_energy_eV_per_atom": -0.224, "energy_above_hull_meV_per_atom": 25, "cohesive_energy_eV_per_atom": 4.93, "band_gap_eV": 0.0, "states_at_fermi_level_per_eV_per_atom": 0.53, "unenhanced_sommerfeld_coefficient_mJ_per_K2_per_mol_of_atoms": 1.24, "density_g_per_cm3": 12.84, "volume_Å3_per_atom": 14.17, "magnetic_order": "ferromagnetic", "kind_of_order_is_decided_in_this_method": true, "net_moment_μB_per_formula_unit": 11.83, "formation_energy_with_spin_orbit_eV_per_atom": -0.215, "band_gap_with_spin_orbit_eV": 0.0, "states_at_fermi_level_with_spin_orbit_per_eV_per_atom": 0.54, "dimensions_of_bonding": 3, "is_polar": false, "nearest_neighbours_Å": {"Fe–Pd": 2.62, "Fe–Pt": 2.68}, "neighbours": {"Fe1": "4 Pd at 2.62 Å, 4 Pt at 2.73 Å and 4 Fe at 2.76 Å [cuboctahedron]", "Fe2": "4 Pt at 2.68 Å, 6 Pd (2 at 2.68, 2 at 2.72 and 2 at 2.78 Å) and 2 Fe at 2.76 Å [cuboctahedron]", "Pd1": "4 Fe at 2.72 Å, 4 Pt at 2.73 Å and 4 Pd at 2.75 Å [cuboctahedron]", "Pd2": "6 Fe (2 at 2.62, 2 at 2.68 and 2 at 2.78 Å), 4 Pt at 2.74 Å and 2 Pd at 2.75 Å [cuboctahedron]", "Pt": "6 Fe (4 at 2.68 and 2 at 2.73 Å) and 6 Pd (2 at 2.73 and 4 at 2.74 Å) [cuboctahedron]"}, "shortest_distances_of_other_pairs_Å": {"Pt–Pt": 3.78}, "lowest_mixture_of_other_formulas": [{"formula": "FePt", "space_group": "P4/mmm", "share_of_atoms": 0.5, "formation_energy_eV_per_atom": -0.341, "structure_is_from": "the Materials Project"}, {"formula": "Fe2Pd7", "space_group": "Fmmm", "share_of_atoms": 0.375, "formation_energy_eV_per_atom": -0.157, "structure_is_by_analogy": true}, {"formula": "FePd2", "space_group": "I4/mmm", "share_of_atoms": 0.125, "formation_energy_eV_per_atom": -0.161, "structure_is_from": "Alexandria"}], "energy_above_that_mixture_meV_per_atom": 25}, "run_times": {"relaxation_and_ground_state": ["The learned potential PET-OMat, first guess at the structure, which DFT may not use (8 atoms): 9 s on 4 vCPUs (AMD EPYC).", "r²SCAN single point, 9 runs: from 9 s (8 atoms, 72 k-points, spin-polarised) to 31 s (16 atoms, 54 k-points, spin-polarised) on 4 vCPUs, summing to 3.1 min.", "r²SCAN single point, 13 runs (spin-polarised): from 11 s (16 atoms, 192 k-points, light settings) to 29 s (16 atoms, 216 k-points, light settings) on 16 vCPUs, summing to 3.9 min.", "r²SCAN relaxation, 6 runs (spin-polarised): from 17 s (8 atoms, 350 k-points, 6 steps) to 52 s (16 atoms, 200 k-points, 6 steps) on 16 vCPUs, summing to 2.8 min.", "r²SCAN single point with band energies (8 atoms, 800 k-points, bands at 283 k-points, spin-polarised): 22 s on 16 vCPUs (Intel Xeon).", "r²SCAN single point with density of states (8 atoms, 216 k-points, 1,728-point k-mesh for the density of states, spin-polarised): 13 s on 16 vCPUs (AMD EPYC).", "r²SCAN+SOC single point with density of states (8 atoms, 216 k-points, 1,728-point k-mesh for the density of states): 2.0 min on 16 vCPUs (Intel Xeon).", "Together these used 2.7 vCPU-hours."]}}